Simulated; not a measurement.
{"formula": "CoNiIr", "space_group": "C2/m", "property": "magnetic ground state among collinear orders", "method": {"name": "r²SCAN", "program": "dft", "known_error": "On metals of V to Ni other than oxides and halides in our tests, it told rightly whether a magnet has a net moment or is an antiferromagnet in 82 of 96, made strong magnets' net moments 14% too large on average, and gave moments to 13 of 22 that have no magnetic order. Its competing phases and elements may have used any of our builds. Put on one zero, their energies agreed within 0.13 meV per atom in nine of ten, but about one magnetic run in fifty ended in another state."}, "notes": ["The moments are spins alone, and a site's is that within a sphere whose radius is about 0.4 of its atom's shortest bond.", "The values with spin–orbit coupling rest on a further run, with no atom moved and the spins started along c. All the others leave it out.", "Moments that are too large can reverse the polarisation's sign, as they do in iron.", "r²SCAN puts the magnetic metals Cr, Fe and Co too low in energy beside many of their compounds, so one that has been made can seem unstable, most of all where that element is among its competing phases.", "In our tests r²SCAN made most magnetic metals' net moments too large, a few by over half. A weak moment can be several times too large, and even a large one may not be real.", "The magnetic orders were compared without spin–orbit coupling, which is strong on Ir, and can change which is lowest."], "caution": "Some of these results are doubtful; see the notes after them.", "values": {"magnetic_order": "ferromagnetic", "kind_of_order_is_decided_in_this_method": true, "net_moment_μB_per_formula_unit": 3.54, "magnetisation_T": 1.13, "site_moments_μB": {"Co": 2.07, "Ni": 0.82, "Ir": 0.81}, "spin_polarisation_at_fermi_level_percent": -51, "with_spin_orbit": {"sizes_of_spin_moments_μB": {"Co": 2.05, "Ni": 0.78, "Ir": 0.72}, "net_spin_moment_μB_per_formula_unit": 3.39}, "without_it_on_the_same_k_points": {"sizes_of_spin_moments_μB": {"Co": 2.08, "Ni": 0.82, "Ir": 0.8}, "net_spin_moment_μB_per_formula_unit": 3.54}, "list_of_orders": [{"order": "parallel spins", "energy_meV_per_magnetic_atom": 0}, {"order": "spins opposed in none of the Co–Co pairs at 2.54 Å, none of the Co–Ir pairs at 2.57 Å and all of the Ni–Ni pairs at 2.57 Å (0.5 μB on Ni and 0.5 μB on Ir)", "energy_meV_per_magnetic_atom": 40}, {"order": "spins opposed in none of the Co–Co pairs at 2.54 Å and 1/3 of the Ni–Ni pairs at 2.57 Å (0.5 μB on Ni and 0.1 μB on Ir)", "energy_meV_per_magnetic_atom": 72}, {"order": "spins opposed in all of the Co–Co pairs at 2.54 Å, 2/5 of the Co–Ir pairs at 2.57 Å and none of the Ni–Ni pairs at 2.57 Å (0.6 μB on Ni and 0.4 μB on Ir)", "energy_meV_per_magnetic_atom": 84}]}, "structure": {"cell": {"a": 8.504, "b": 2.622, "c": 7.192, "beta": 114.81}, "sites": [["Co", "4i", 0.1688, 0, 0.0831], ["Ni", "4i", 0.167, 0, 0.5839], ["Ir", "4i", 0.5002, 0, 0.2483]], "relaxed_in": "r²SCAN", "starting_structure": "a calculated one from the Alexandria database"}, "ground_state": {"method": "r²SCAN", "program": "dft", "energy_above_hull_meV_per_atom": 59}, "notes_on_the_results": {"notes": ["By their coarse meshes of k-points, the list's energies can be several meV off.", "The polarisation is averaged over about 0.1 eV, and is negative since it favours the minority spin.", "This is the lowest state found from 35 collinear starts. The list's distances and energies, per Co or Ni atom, are from rougher runs with fewer k-points, on the structure relaxed from parallel spins. With the two compared states relaxed and with the full k-points, the best other state lies 36 meV per Co or Ni atom higher. The list leaves out further states, from +77 up."]}}